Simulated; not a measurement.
{"formula": "LiNbFeGe", "space_group": "F-43m", "property": "spin–orbit splittings at the band edges", "method": {"name": "r²SCAN with spin–orbit coupling", "program": "dft", "known_error": "In our tests on 11 semiconductors with no atom heavier than tellurium, r²SCAN's split-off energies were typically 5% under the measured ones (in Carrier and Wei, arXiv:cond-mat/0403409), while its gaps are usually too narrow, and its spin splittings have had only one test against measurement (Sakano et al., arXiv:1205.3005)."}, "notes": ["The bands, and so the gap, were made self-consistent with spin–orbit coupling, with no atom moved.", "The remaining notes are on the crystal's structure and ground state.", "r²SCAN puts the magnetic metals Cr, Fe and Co too low in energy beside many of their compounds, so one that has been made can seem unstable, most of all where that element is among its competing phases.", "In an intermetallic compound, boride, carbide or silicide of a transition metal, the gap in r²SCAN can be too wide as well as too narrow."], "structure": {"cell": {"a": 5.865}, "sites": [["Li", "4a", 0, 0, 0], ["Nb", "4c", 0.25, 0.25, 0.25], ["Fe", "4b", 0.5, 0.5, 0.5], ["Ge", "4d", 0.75, 0.75, 0.75]], "relaxed_in": "r²SCAN", "starting_structure": "a calculated one from the Open Quantum Materials Database"}, "values": {"r²SCAN_gap_without_the_coupling_eV": 0.86, "r²SCAN_gap_with_the_coupling_eV": 0.86, "valence_top_at": "L", "conduction_bottom_at": "X", "valence_spin_splitting_meV": 0, "valence_spin_splitting_coefficient_α_eV_Å": 0.06, "conduction_spin_splitting_meV": 0, "conduction_spin_splitting_coefficient_α_eV_Å": "under 0.05"}, "ground_state": {"method": "r²SCAN", "program": "dft", "energy_above_hull_meV_per_atom": 132, "magnetic_order": "none"}, "notes_on_the_results": {"notes": ["Without the coupling, neither edge is a threefold level that lies clear of the other bands, so no split-off energy is given.", "Spins at the valence edge: the band's two branches lie within 1 meV of each other. Near L they part by 2αk, with a linear coefficient α of 0.06 eV Å across [1 1 1] and next to nothing along it. The two branches carry next to no spin.", "Spins at the conduction edge: the band's two branches lie within 1 meV of each other. Near X they have no splitting that is linear in k, or one with a coefficient under 0.05 eV Å. The fit gives about 0.036, which is too small to be resolved here."]}, "run_times": {"this_property": ["r²SCAN+SOC single point with band energies (4 atoms, 6×6×6 k-mesh, with a search for the band edges over many further k-points): 17 s on 4 vCPUs (Intel Xeon)."]}}